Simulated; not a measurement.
{"formula": "LiCuHg2Br6", "space_group": "P1", "property": "orbital make-up of the electronic states", "method": {"name": "r²SCAN+rVV10, with Löwdin's projections of the states", "program": "our DFT code", "known_error": "In our tests on 61 crystals, our DFT code and VASP agreed within 0.05 eV on a centre and 1 point on a share nine times in ten, but another choice of orbitals often changes a share by 10 to 60% of itself, and typically moves a centre by 0.1 eV, or by 0.3 for an early metal's d and 0.7 for a metal's p."}, "notes": ["Our DFT code projects the states on free atoms' orbitals, made orthogonal by Löwdin's method, and our own script averages over energy, so counts and shares are approximate.", "A shell's centre is the mean energy of the middle 80% of its filled states, over all its element's atoms, and its marks are the means around their 10% and 90% points. Its count includes its share of the bonds, so a formally empty shell has one too.", "Energies are from the valence-band top, and states are counted down to −12 eV, or −17 for Hg 5d and Br 4p. A shell may have gaps between its marks, so its centre is a mean and needn't be a level. Weight in a distant band can pull a mark far out, and the centre too.", "The shares of the highest filled and the lowest empty state are means over any states that are degenerate with them. Those within 0.3 eV can differ, since a flatter band nearby can outweigh that state.", "These states are calculated without spin–orbit coupling, which would split Br 4p and Hg 5d.", "The remaining notes are on the crystal's structure and ground state.", "r²SCAN binds monovalent Cu in halides too weakly against divalent Cu and the metal, by 0.3 to 0.5 eV for each Cu atom in our tests against measurement. So it makes the real CuCl, CuBr and CuI unstable, and halides with less Cu too stable.", "r²SCAN+rVV10 puts Cu's and Ag's filled d levels too high, so such a compound's gap is typically 1 to 2 eV too narrow, and can close."], "caution": "Some of these results are doubtful; see the notes after them.", "values": {"filled_shells": {"Cu 3d": {"electrons_per_atom": 9.7, "centre_eV": -1.11, "lower_mark_eV": -3.0, "upper_mark_eV": -0.2}, "Hg 5d": {"electrons_per_atom": 10.0, "centre_eV": -6.37, "lower_mark_eV": -6.7, "upper_mark_eV": -5.0}, "Br 4p": {"electrons_per_atom": 5.5, "centre_eV": -2.5, "lower_mark_eV": -4.8, "upper_mark_eV": -0.9}}, "shares_within_0.3_eV_of_the_valence_band_top_percent": {"Cu 3d": 58, "Br 4p": 38, "Hg 5d": 1, "the rest": 2}, "shares_within_0.3_eV_of_the_conduction_band_bottom_percent": {"Br 4p": 35, "Cu 3d": 4, "the rest": 61}, "shares_of_the_highest_filled_state_percent": {"Cu 3d": 52, "Br 4p": 45, "Hg 5d": 2, "the rest": 1}, "shares_of_the_lowest_empty_state_percent": {"Br 4p": 30, "Cu 3d": 4, "the rest": 66}}, "structure": {"cell": {"a": 6.648, "b": 6.981, "c": 6.943, "alpha": 60.73, "beta": 69.3, "gamma": 79.36}, "sites": [["Li", "1a", 0, 0, 0], ["Cu", "1a", 0.3285, 0.3445, 0.2201], ["Hg", "1a", 0.0365, 0.6832, 0.6425], ["Hg", "1a", 0.902, 0.3399, 0.3721], ["Br", "1a", 0.2585, 0.686, 0.9116], ["Br", "1a", 0.2599, 0.0186, 0.2187], ["Br", "1a", 0.2673, 0.3297, 0.5901], ["Br", "1a", 0.7388, 0.3351, 0.069], ["Br", "1a", 0.7529, 0.7015, 0.4118], ["Br", "1a", 0.7566, 0.9858, 0.7721]], "relaxed_in": "r²SCAN+rVV10", "starting_structure": "a calculated one from the Alexandria database"}, "ground_state": {"method": "r²SCAN+rVV10", "program": "our DFT code", "energy_above_hull_meV_per_atom": 20, "magnetic_order": "none"}, "notes_on_the_results": {"notes": ["The rest of the states lies in shells that aren't named, such as most elements' outer s, or in no orbital, as between the atoms. At the conduction-band bottom it is so large that the named shells are a poor description. Most metals' empty p shells aren't projected on, so their neighbours' counts and shares take in part of that weight.", "The remaining notes are on the crystal's structure and ground state.", "The crystal's relaxation moved far from the starting structure."]}, "run_times": {"this_property": ["Our DFT code, r²SCAN+rVV10 single point with density of states (10 atoms, 80 k-points, 810-point k-mesh for the density of states): 81 s on 16 vCPUs (Intel Xeon)."]}}